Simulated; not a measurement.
{"property": "capture of carriers at a defect's level", "host": "4H-SiC", "formula": "SiC", "space_group": "P6_3mc", "defect": "Be on a site of Si next to vanadium (V, which isn't a vacancy) on a site of Si", "symbol": "Be_Si–V_Si", "level": "(-1/-2)", "lies_on": "the hexagonal site of Si and the quasi-cubic site of Si", "series": ["Capture at the levels of Be_Si–V_Si in 4H-SiC", "Capture at the (-1/-2) level of Be_Si in 4H-SiC, alone and with a neighbouring defect", "Capture at the (-1/-2) level of V_Si in 4H-SiC, alone and with a neighbouring defect"], "method": "Every value is calculated by DFT, and not measured, in our plane-wave PAW DFT code. Each is under its method's name: the screened hybrid HSE06; DD-r²SCAN, which is r²SCAN with a share of 1/ε∞ = 0.151 of unscreened exact exchange; the middle-range hybrid HISS; or plain r²SCAN, whose gap is too narrow. The cell has 160 sites, on r²SCAN's lattice, with a shifted 2×2×2 k-mesh and smooth cutoffs centred on 390 eV (HSE06, DD-r²SCAN, HISS and r²SCAN). Each charge's start came from a search of many sites, shapes and spins in r²SCAN and HSE06, on an earlier build. HSE06 relaxed those starts. To find two states that a downhill path joins, one charge's structure is then given the other charge and relaxed. Each method relaxed both states at those spins, and followed each along the line through the minima, with closed shells kept unpolarised. Lower electronic states were searched for at both minima's structures, and not at the other points. The points take a looser SCF tolerance than the default, which moved a test's energy by under 0.2 meV. Where the carrier leaves its orbital on the defect, the difference of the two curves is extended as a straight line. Levels have Kumagai and Oba's correction (Phys. Rev. B 89, 195205), and count from that method's own band edges. The ions beyond the cell are added, as a second vibration that a point charge displaces, to the relaxation energies, Huang–Rhys factors, light, barriers and cross-sections. Cross-sections follow Alkauskas, Yan and Van de Walle (Phys. Rev. B 90, 075202), on each method's anharmonic curves. All take HSE06's electron–phonon coupling with the bands within 26 meV of the edge, uncorrected for the cell's charge, and a point charge's Sommerfeld factor at HSE06's harmonic mean mass. That analysis is by our own code. There is no spin–orbit coupling, dispersion term, vibrational entropy or narrowing of the gap by vibrations.", "lab_check": {"result": "This kind missed most of the marks that were set before it was compared with measurements. Only its levels passed. The figures are HSE06's, mostly for Si, Ge and GaN, and no gate oxide or silicon nitride was checked.", "levels": "Passed in HSE06 and DD-r²SCAN, and missed in the other two. 55 of 57 were found, and missed by 0.13 eV on average (10% of the gap), and by up to 0.67. DD-r²SCAN's missed by 0.13, HISS's by 0.18 and r²SCAN's by 0.28. Differences within a host missed by 0.14 eV, which is 90% of their mean size, though those over 0.2 eV had the right sign in 93% of pairs. The only three in oxides (Ga₂O₃ and ZnO) were all about 0.4 eV too shallow (34 to 71% of their depth). HSE06's gaps of GaN and AlN are 8% too narrow, and the other hybrids' 5 to 16% too wide. Oxides' gaps may be further off.", "relaxation_energies": "Missed. 20 were too large by 0.17 eV on average (53% of the measured mean), as an offset and not a factor, and the other hybrids' were larger still. In GaN about 0.07 eV of that comes from how the measured ones are defined. Changes within a host were good to 28%, and those over 0.1 eV had the right sign in 96% of pairs. Ten phonon energies were 37% too low, largely as they leave out the ions beyond the cell.", "light": "Missed. All 16 energies were too low, by 0.45 eV on average (17%; DD-r²SCAN's missed by 12% and HISS's by 11%) and by up to 1.3 in ZnO, though changes over 0.2 eV within a host all had the right sign. Ten widths in GaN were within 11% on average, but their order was unreliable.", "cross_sections": "Missed badly. 30 of 44 got a value. The 16 that release under three times their relaxation energy were off by a median factor of 10, and by up to 10⁵. The other 14 were off by a median factor of about 6,000, and by up to 10¹⁰ or more, nearly all too low, as were all 7 at attractive centres.", "barriers": "Missed. The cross-sections' own had a value for only 11, which missed by 0.02 eV on average, or as much as their size. Of the 16 classical barriers on the curves, 8 were under 0.1 eV, and the rest were 0.12 to 2.3 eV. So a high barrier or a small cross-section here doesn't show that the real capture is slow."}, "known_error": "A random sample, of 69 levels of 25 defects, was repeated in HSE06 in a cell about twice as large, at one k-point. In gaps over 2 eV the levels moved by 0.3% of the gap on average, the relaxation energies by 1.5% of their mean and the barriers by 5% of theirs. In narrower gaps those were 1.3%, 7% and 27%, the last mostly in a few cases. Cross-sections typically moved under twofold, but at worst by over 10⁵ (in Ge). By the later, fuller set of those repeats, about one in nine distances between the minima, and one in seven Huang–Rhys factors, moved by 10% or more. Searching 26 crossings in all coordinates changed their barriers by about 20% of their mean, and lowered 5 by over 0.1 eV. In a small cell, VASP's HSE06 repeated 172 sums of the two relaxation energies to 0.3% of their mean in the wider gaps, and to 0.5% in the narrower. In one more it ended in another electronic state, and was 55% higher. A barrier that rests on an extended curve is rough. Searching 61 defects again, with three times the random moves, found a lower state at 7 of their 183 stable charges (4%).", "definitions": "Q is the mass-weighted distance along the straight line from the higher charge's minimum (x = 0) to the lower's (x = 1). A charge's relaxation energy is its energy at the other's structure above its own minimum. Its phonon energy is from the cell's curvature along Q about that minimum, and its Huang–Rhys factor counts the phonons in its relaxation. A barrier on the curves is the least classical energy at which the two states meet, with the carrier at its band's edge. Tunnelling or a crossing off the line can make a real activation energy far lower, and a repulsive centre's field adds to it. Marcus's is (released − λ)²/4λ, for the mean relaxation energy λ, where the two are within twofold. A capture is inverted if it releases more than the final charge's relaxation energy. Light's energies are vertical ones, between the level and that band's edge. They're given where they lie in the gap and both charges keep the carrier on the defect, and don't show that it glows. A width is at half height, for a Gaussian. It takes one vibration along the line for all those in the cell, and so is narrower than they would give wherever soft and stiff ones both take part. A cross-section is for direct capture by many phonons alone, into one final structure, and is the coefficient over √(3kT/m), with the density-of-states mass. It leaves out capture through excited or hydrogen-like states, other vibrations, Auger capture and light, so a real one can be far larger. The carrier is taken to be in its band, though many oxides trap holes by themselves. A host's atom between the sites, with an empty site beside it, has sometimes just swung aside by about 1 Å, with its bonds whole. A small v is a vacancy.", "band_gap_eV": {"HSE06": 3.14, "DD-r²SCAN": 3.5, "HISS": 3.68, "r²SCAN": 2.61}, "level_above_valence_band_eV": {"HSE06": 1.97, "DD-r²SCAN": 2.1, "HISS": 1.96, "r²SCAN": 1.85}, "distance_between_the_minima_u½Å": {"HSE06": 0.93, "DD-r²SCAN": 0.94, "HISS": 0.93, "r²SCAN": 0.92}, "longest_move_of_an_atom_Å": {"HSE06": 0.09, "DD-r²SCAN": 0.09, "HISS": 0.1, "r²SCAN": 0.09}, "part_of_each_relaxation_energy_from_ions_beyond_the_cell_eV": 0.09, "states": [{"charge": -1, "net_spin_μB": 0, "structure_in_HSE06": "One V lies on a 4-fold site of Si, with 4 C at 1.82 to 1.99 Å. One Be lies on a 4-fold site of Si, with 4 C at 1.86 to 2.06 Å. Those two atoms are 3.03 Å apart.", "relaxation_energy_eV": {"HSE06": 0.39, "DD-r²SCAN": 0.39, "HISS": 0.43, "r²SCAN": 0.35}, "phonon_energy_meV": {"HSE06": 55, "DD-r²SCAN": 55, "HISS": 59, "r²SCAN": 52}, "Huang_Rhys_factor": {"HSE06": 6.1, "DD-r²SCAN": 6.3, "HISS": 6.5, "r²SCAN": 5.7}}, {"charge": -2, "net_spin_μB": 1, "structure_in_HSE06": "One V lies on a 4-fold site of Si, with 4 C at 1.85 to 2.09 Å. One Be lies on a 4-fold site of Si, with 4 C at 1.88 to 1.96 Å. Those two atoms are 2.90 Å apart.", "relaxation_energy_eV": {"HSE06": 0.39, "DD-r²SCAN": 0.39, "HISS": 0.44, "r²SCAN": 0.35}, "phonon_energy_meV": {"HSE06": 53, "DD-r²SCAN": 53, "HISS": 57, "r²SCAN": 50}, "Huang_Rhys_factor": {"HSE06": 6.3, "DD-r²SCAN": 6.5, "HISS": 6.8, "r²SCAN": 5.9}}], "electron_capture": {"reaction": "Be_Si–V_Si(-1) + e⁻ → Be_Si–V_Si(-2)", "centre": "repulsive", "energy_released_eV": {"HSE06": 1.17, "DD-r²SCAN": 1.4, "HISS": 1.72, "r²SCAN": 0.75}, "Marcus's_barrier_eV": {"HSE06": 0.39, "DD-r²SCAN": 0.65, "HISS": 0.95, "r²SCAN": 0.12}, "emitted_light_eV": {"HSE06": 0.78, "DD-r²SCAN": 1.01, "HISS": 1.28, "r²SCAN": 0.41}, "its_width_at_0_K_eV": {"HSE06": 0.39, "DD-r²SCAN": 0.39, "HISS": 0.42}, "absorbed_light_that_frees_the_carrier_eV": {"HSE06": 1.55, "DD-r²SCAN": 1.79, "HISS": 2.14, "r²SCAN": 1.1}, "doubts_on_the_cross_section": "In HSE06 the capture releases over three times its relaxation energy, where one vibration gives far too little, and other routes usually take over. With the coupling at Be_Si–V_Si(-1) instead, HSE06 gives 2.4e-21 cm².", "direct_multiphonon_cross_section_at_300_K_cm²": {"HSE06": 7e-20, "DD-r²SCAN": 2.6e-21, "HISS": 8.9e-23, "r²SCAN": 3.6e-18}, "its_range_among_the_hybrids_in_decades": 2.9, "in_HSE06": {"coupling_eV_per_u½Å": 0.034, "coupling_taken_at": "Be_Si–V_Si(-2)", "Sommerfeld_factor_at_300_K": 0.014, "coefficient_at_300_K_cm³_per_s": 1.4e-12, "cross_section_cm²": {"150 K": 1.3e-20, "450 K": 2.3e-19}, "its_activation_energy_near_300_K_eV": 0.07}}, "hole_capture": {"reaction": "Be_Si–V_Si(-2) + h⁺ → Be_Si–V_Si(-1)", "centre": "attractive", "energy_released_eV": {"HSE06": 1.97, "DD-r²SCAN": 2.1, "HISS": 1.96, "r²SCAN": 1.85}, "Marcus's_barrier_eV": {"HSE06": 1.63, "DD-r²SCAN": 1.87, "HISS": 1.35, "r²SCAN": 1.64}, "emitted_light_eV": {"HSE06": 1.59, "DD-r²SCAN": 1.71, "HISS": 1.54, "r²SCAN": 1.51}, "its_width_at_0_K_eV": {"HSE06": 0.38, "DD-r²SCAN": 0.38, "HISS": 0.4, "r²SCAN": 0.36}, "absorbed_light_that_frees_the_carrier_eV": {"HSE06": 2.36, "DD-r²SCAN": 2.5, "HISS": 2.4, "r²SCAN": 2.2}, "doubts_on_the_cross_section": "In HSE06 the capture releases over three times its relaxation energy, where one vibration gives far too little, and other routes usually take over. An attractive centre often captures much faster through its hydrogen-like states.", "direct_multiphonon_cross_section_at_300_K_cm²": {"HSE06": 1.7e-24, "DD-r²SCAN": "under 1e-24", "HISS": 1.2e-23, "r²SCAN": 3.7e-24}, "in_HSE06": {"coupling_eV_per_u½Å": 0.0034, "coupling_taken_at": "Be_Si–V_Si(-1)", "Sommerfeld_factor_at_300_K": 27.0, "coefficient_at_300_K_cm³_per_s": 1.5e-17, "cross_section_cm²": {"150 K": 1.2e-24, "450 K": 4.9e-24}, "its_activation_energy_near_300_K_eV": 0.04}}, "agreement_between_methods": {"the_level_lies": {"in the gap's upper half": "HSE06, DD-r²SCAN, HISS and r²SCAN"}, "the_lower_barrier_on_the_curves_is": {"the electron's": "HSE06, DD-r²SCAN, HISS and r²SCAN"}, "the_electron's_capture_is": {"inverted": "HSE06, DD-r²SCAN, HISS and r²SCAN"}, "the_hole's_capture_is": {"inverted": "HSE06, DD-r²SCAN, HISS and r²SCAN"}, "range_of_λ_among_the_hybrids_as_percent_of_its_mean": 11}, "atoms_in_HSE06": {"orbital_that_takes_the_carrier": "By Löwdin's projections at x = 0.5 and one k-point, which can make like atoms differ, it has 83% on V1 (mostly d), and 1% on the half of the atoms that is furthest from the defect.", "bonds_and_near_distances_that_change_most_Å_from_-1_to_-2": ["C7–V1 1.989 → 2.089", "C1–Be1 2.057 → 1.963", "C6–V1 1.931 → 1.988", "C5–V1 1.929 → 1.985", "C5–Si1 1.913 → 1.875", "Si2–C6 1.913 → 1.875"], "columns": "atom | place at x = 0, in Å from the defect's middle | move to x = 1, in Å | moments at x = 0 and 1, in μB | Bader charges likewise", "nearest_atoms": ["V1 | 0.75 -0.43 1.24 | -0.04 0.02 -0.08 | 0.00 0.98 | 1.73 1.65", "Be1 | -0.75 0.43 -1.24 | -0.01 0.01 0.06 | 0.00 0.00 | 1.66 1.65", "C1 | -0.78 0.45 0.82 | -0.07 0.04 -0.04 | 0.00 -0.04 | -2.23 -2.41", "C2 | -0.76 2.22 -1.78 | 0.00 0.00 0.00 | 0.00 0.00 | -2.87 -2.88", "C3 | 0.79 -0.46 -1.78 | 0.01 0.00 0.03 | 0.00 0.00 | -2.88 -2.86", "C4 | -2.30 -0.45 -1.78 | -0.01 0.00 0.00 | 0.00 0.00 | -2.87 -2.87", "C5 | 0.76 -2.29 0.72 | 0.01 -0.05 -0.02 | 0.00 0.00 | -2.49 -2.63", "C6 | 2.37 0.49 0.71 | 0.05 0.01 -0.02 | 0.00 0.00 | -2.50 -2.63", "C7 | 0.78 -0.45 3.23 | -0.01 0.01 0.02 | 0.00 0.01 | -2.51 -2.64", "Si1 | 0.77 -2.21 -1.20 | 0.01 -0.02 0.01 | 0.00 0.01 | 2.85 2.86", "Si2 | 2.29 0.44 -1.20 | 0.02 0.00 0.01 | 0.00 0.01 | 2.85 2.86"]}, "curves_in_HSE06": {"columns": "x | Q in u½Å | the cell's energy in eV above its own minimum, of Be_Si–V_Si(-1) | of Be_Si–V_Si(-2). Brackets mark a point that the curve leaves out, as one charge's electrons are changing their state there or before it, and a dash one that wasn't obtained.", "points": ["-2.70 | -2.51 | 2.614 | 4.381", "-2.02 | -1.87 | 1.413 | 2.871", "-1.35 | -1.25 | 0.613 | 1.715", "-0.68 | -0.63 | 0.148 | 0.855", "0.00 | 0.00 | 0.000 | 0.299", "0.25 | 0.23 | 0.019 | 0.167", "0.50 | 0.46 | 0.076 | 0.074", "0.75 | 0.70 | 0.169 | 0.018", "1.00 | 0.93 | 0.297 | 0.000", "1.69 | 1.56 | 0.818 | 0.137", "2.44 | 2.27 | 1.661 | 0.594", "3.23 | 2.99 | 2.811 | 1.395", "4.06 | 3.76 | 4.319 | 2.597"]}, "host_crystal": {"primitive_cell_Å": ["3.0779 0.0000 0.0000", "-1.5390 2.6655 0.0000", "0.0000 0.0000 10.0772"], "supercell_matrix": [[0, 4, 0], [2, -1, -1], [-5, -2, 0]], "nearest_image_Å": 12.3, "means_over_directions_in_r²SCAN": {"optical_permittivity": 6.64, "static_permittivity": 10.0, "mean_longitudinal_optical_phonon_meV": 121}, "masses_of_one_band_and_valley_in_HSE06": {"electron": {"density_of_states": 0.35, "harmonic_mean": 0.34}, "hole": {"density_of_states": 1.6, "harmonic_mean": 0.68}}}, "run_times": ["HSE06 relaxation and search for lower electronic states in our DFT code, 3 runs (160 atoms): 22 to 26 s each on one H100.", "HSE06 in our DFT code: both charges' relaxations, the points of both curves, and the searches for lower electronic states (160 atoms): 176 s on one H100.", "HSE06 relaxation of the perfect supercell, and band edges in the primitive cell, in our DFT code (160 atoms): 12 s on one H200.", "HSE06 electron–phonon couplings with the band edges in our DFT code (160 atoms): 103 s on one H100.", "DD-r²SCAN in our DFT code: both charges' relaxations, the points of both curves, and the searches for lower electronic states (160 atoms): 209 s on one H100.", "DD-r²SCAN relaxation of the perfect supercell, and band edges in the primitive cell, in our DFT code (160 atoms): 15 s on one H100.", "HISS in our DFT code: both charges' relaxations, the points of both curves, and the searches for lower electronic states (160 atoms): 267 s on one H100.", "HISS relaxation of the perfect supercell, and band edges in the primitive cell, in our DFT code (160 atoms): 33 s on one H200.", "r²SCAN in our DFT code: both charges' relaxations, the points of both curves, and the searches for lower electronic states (160 atoms): 941 s on 32 vCPUs (Intel Xeon 6975P-C).", "r²SCAN relaxation of the perfect supercell, and band edges in the primitive cell, in our DFT code (160 atoms): 17 s on 32 vCPUs (AMD EPYC)."]}